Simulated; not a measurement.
{"formula": "CaMg3(CO3)4", "space_group": "R32", "property": "point defect", "of": {"defect": "interstitial Mg"}, "method": {"name": "r²SCAN supercell at one k-point, searched from several starting structures in PBEsol, corrected for its size, and set against HSE06's band edges", "program": "VASP 6.6.1, with our DFT code for the band edges and the permittivity, and pydefect 0.10.1 for the correction", "known_error": "This sort of defect wasn't checked systematically, but donors' levels deeper than 0.1 eV were 0.4 eV from measured ones on average, and anion vacancies' 0.6 eV; formation energies were 0.5 eV off for Schottky and Frenkel pairs, nearly all in halides, and a like calculation of neutral oxygen vacancies was 0.8 eV off."}, "notes": ["Charges from +2 to −4 were calculated, in a supercell of 80 atoms whose images lie 9.5 Å apart. There, at one mean-value k-point, away from Γ, VASP relaxed 15 defect structures with PBEsol, and then, with r²SCAN, the best at each charge that the defect held. A relaxation stops, often at its first step in the second functional, once it is predicted to gain under 4 meV more in the first or 8 meV in the second, and that gain is counted. One that runs out of steps may have up to 50 meV left. The size correction (after Kumagai and Oba) uses a static permittivity of 7.8 to 8.5 by axis.", "Only its likeliest places were calculated, so a lower one may have been missed. Only the nearest neighbours are listed, so longer bonds may be left out. HSE06 often makes so wide a gap too narrow, by a few tenths of an eV or, in the widest, by over 2 eV, so levels may lie further from one edge or both than is given, and one just inside the true gap may be missed. The edges' error also passes into the formation energies of charged states, and of those with a shallow or localised carrier.", "The remaining notes are on the crystal's structure and ground state.", "The gap in r²SCAN is typically 20 to 30% too narrow, by our tests."], "caution": "Some of these results are doubtful; see the notes after them.", "structure": {"cell": {"a": 9.507, "c": 7.773}, "sites": [["Ca", "3a", 0, 0, 0], ["Mg", "9d", 0.5438, 0, 0], ["C", "3b", 0, 0, 0.5], ["C", "9e", 0.4553, 0, 0.5], ["O", "9e", 0.5909, 0, 0.5], ["O", "9e", 0.8649, 0, 0.5], ["O", "18f", 0.0106, 0.2088, 0.1826]], "relaxed_in": "r²SCAN", "starting_structure": "a measured one from the Crystallography Open Database"}, "values": {"host_band_gap_eV": 7.04, "stable_charges": [2, 1, 0], "further_charges_may_be_stable": true, "transition_levels": [{"charges": "+2/+1", "above_valence_band_eV": 4.34, "below_conduction_band_eV": 2.69}, {"charges": "+1/0", "above_valence_band_eV": 4.68, "below_conduction_band_eV": 2.36}], "formation_energy_with_fermi_level_at_valence_band_top_eV": {"+2": -2.5, "+1": 1.85, "0": 6.52}, "formation_energy_with_fermi_level_in_mid_gap_eV": 4.54, "growth_for_these_energies": {"favours_the_defect": "most", "chemical_potentials_from_elements_at_0_K_eV": {"Mg": -3.39}, "in_equilibrium_with": ["the phases into which the crystal would decompose, in its place", "elemental C", "solid MgCO₃ from the Materials Project", "solid MgO from the Materials Project"]}, "opposite_growth": {"chemical_potentials_from_elements_at_0_K_eV": {"Mg": -5.86}, "in_equilibrium_with": ["the phases into which the crystal would decompose, in its place", "O₂ gas at 1000 K and 1 bar", "solid MgCO₃ from the Materials Project", "solid CO₂ from the Materials Project"], "adds_to_formation_energy_eV": 2.47}, "unpaired_electrons": {"+2": 0, "+1": 1, "0": 0}, "capture_of_a_carrier": {"charge_before": 1, "captures": "hole", "zero_phonon_line_eV": 4.34, "relaxation_energy_eV": 2.58, "mean_phonon_energy_meV": 93, "huang_rhys_factor": 27.8, "classical_barrier_to_nonradiative_capture_eV": 0.3, "emission_peak_if_radiative_eV": 1.77, "emission_width_at_300_K_eV": 1.18}}, "ground_state": {"method": "r²SCAN", "program": "our DFT code", "energy_above_hull_meV_per_atom": 5, "magnetic_order": "none"}, "notes_on_the_results": {"notes": ["Aligned by the mean electrostatic potential, HSE06's valence-band top lies 0.93 eV below r²SCAN's, and its conduction-band bottom 0.46 eV above r²SCAN's, whose gap is 5.64 eV with the supercell's settings. Unless it is said below, a deep level stays put while those edges move, so its depth changes by that edge's shift.", "At a charge of +2, it has 6 O at 1.92 to 2.12 Å and 2 C at 2.25 to 2.32 Å. At a charge of +1, with one unpaired electron and 60% of the atoms' spin on one C, it has 6 O at 1.92 to 2.18 Å and 2 C at 2.29 to 2.32 Å. At a charge of 0, it has 5 O at 1.90 to 2.18 Å and 1 C at 2.05 Å. At a charge of −1, with one unpaired electron and 56% of the atoms' spin on one C, it has 5 O at 1.95 to 2.16 Å and 1 C at 2.04 Å. At a charge of −2, it has 5 O at 1.92 to 2.22 Å and 1 C at 2.05 Å.", "These energies put the crystal 5 meV per atom above its competing phases of other formulas, which is within the functional's error, so it is taken as level with them, which narrows the chemical potentials' range or fixes them. From its element at 0 K, whatever else that would form, it costs 3.39 eV less.", "At a charge of +1 the defect can capture a hole from the valence-band top, which frees 4.34 eV. The atoms then move, by 4.2 amu^½ Å in mass-weighted distance, and give 2.58 eV to phonons, so the emission peaks at 1.77 eV. Of that relaxation, 0.40 eV is the correction for the cell's size, mostly for the ions' polarisation beyond it. The motion and its forces are only those within the cell. By the forces that set off that motion, the phonons' mean energy is 93 meV, and so the Huang–Rhys factor is 28. That makes the band 1.15 eV wide at half its height in the cold, and 1.18 eV at 300 K. The two states' parabolas cross 0.30 eV up, which is the classical barrier to capture without light. Any error in HSE06's gap passes into these energies. Stiff modes rule the phonons' mean energy, so the Huang–Rhys factor is a lower bound. The hole is taken from its band's edge, though by this method it first traps itself in this crystal, by 1.09 eV, which would lower the zero-phonon line by as much. In our tests in GaN, this method's emission peaks were 0.15 to 0.9 eV too low.", "At a charge of −1 or −2 or −3 or −4 the defect has more electrons than its kind usually holds. The extra electrons may be trapped on the host's atoms beside it, and no run shows whether they would be lower if trapped far away.", "At a charge of −1, but for the move of the conduction-band bottom to HSE06's, electrons are bound hardly more deeply than in the perfect crystal, if at all, and may lie on the host. So that charge isn't counted. Whether a charge more negative than 0 is stable isn't known, since that turns on an energy that this method can't give.", "These numbers aren't settled, and are only for information. With the Fermi level at the valence-band top, the formation energy came out at 12.07 eV at a charge of −1, 17.80 eV at −2, 24.58 eV at −3 and 31.42 eV at −4. Counted from the valence-band top, the runs put the level (0/−1) at 5.55 eV, the level (−1/−2) at 5.73 eV, the level (−2/−3) at 6.78 eV and the level (−3/−4) at 6.83 eV.", "O₂ is taken as no richer than at 1000 K and 1 bar, and all else is at 0 K. With the Fermi level less than 1.25 eV above the valence-band top its energy is below zero, so it would form until it had pushed the Fermi level back."]}, "run_times": {"this_property": ["Our DFT code, r²SCAN single point (20 atoms, 54 k-points): 12 s on 4 vCPUs (AMD EPYC).", "Our DFT code, HSE06 single point with band energies (20 atoms, 3×3×3 k-mesh, bands at 4 k-points): 36 s on 16 vCPUs (AMD EPYC).", "Our DFT code, r²SCAN single point with band energies (20 atoms, 100 k-points, bands at 4 k-points): 14 s on 4 vCPUs (AMD EPYC).", "Our DFT code, r²SCAN DFPT Γ-point phonons, permittivity and Born charges with their ground state (20 atoms, 54 k-points, further k-points of its own for the field's response): 31 s on 16 vCPUs (AMD EPYC).", "pydefect, finite-size charge corrections, 21 runs: 2 to 3 s each on 4 vCPUs, summing to 54 s.", "Its runs, timed or not, include those on the perfect crystal, and any on an element, but not those behind its hull of competing phases."]}}